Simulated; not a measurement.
{"material": "amorphous SiO₂/largely crystalline HfO₂ with an oxide layer of 50% Ta and 50% W, at 3.6×10¹⁴ cations/cm²", "family": "thinner and thicker dipole layers between amorphous silica and largely crystalline hafnia", "design": {"dopant": "W", "codopant": "Ta", "share": 50, "cations": 4}, "added_cations_1e14_per_cm2": {"Ta": 1.81, "W": 1.81}, "method": "Learned potentials made this structure. NEP89 quenched the two films, and PET-MAD relaxed them, and then, with every mass set to 25 u, melted the middle of the stack at 5000 K, held it at 3200 K for 4.5 ps, cooled it to 1400 K in 9 ps and then to 100 K, and relaxed it. r²SCAN at 500 eV (PAW, Γ point, dipole correction) then relaxed it for up to 12 steps, towards 0.12 eV/Å. Atoms tagged 0 stayed where the potentials put them, and those tagged 2 moved as one body. The undoped stacks' and crystalline oxides' values were calculated beforehand in the DFT code, with the same PAW files. A threshold shift is the vacuum step of a blank, which is the same stack with a layer of HfO₂, less this stack's. The blank's layer has as many cations as this one. What HSE06 adds to the blank is taken from a blank with eight. No cell was tested for whether bonds still join the silica to the hafnia.", "check_against_measurements": "At this dose the method failed its check. With La, Al and Y, mean shifts from the blank were 0.165 V off, where predicting no shift gives 0.166, though the three came out in the measured order. From the stack with no layer, which wasn't the check's zero, they were 0.05 V off. The measured values were interpolated or scaled from other doses, and the other elements and quantities are unchecked at this one. Measured with Ta alone, in other stacks: about +0.1 V from a cap of unknown dose (Sato et al., VLSI Symposium 2008). No measured shift was compared for W.", "limits": "There is no silicon channel, gate metal or fixed charge, and the layer was put at the interface by hand. The potentials have no explicit long-range electrostatics. PET-MAD's energies favour large dipoles more than r²SCAN's do, so it probably exaggerates differences between layers. The slab's free faces can set its gap. The melt's height is fixed by an assumed volume for each oxide, which the added thickness mostly repeats.", "note": "This is one small glass. Its step scatters from glass to glass by 0.6 to 1.2 V, depending on the layer, so only the mean of many is a prediction. A state's shares are as the DFT code divides it among the atoms, and another division would give other shares.", "zero_of_the_shifts": "The blank only adds HfO₂ to HfO₂, which should shift nothing, yet its vacuum step lies 0.21 ± 0.05 V from that of the stack with no layer, for an unknown cause. So the zero of these shifts is unsure by about that much, and those from the blank were mostly more negative than the measured ones. This layer's mean shift is negative from the blank and positive from the stack with no layer, so the calculation doesn't show which way it moves a threshold.", "threshold_shift_of_all_cells_V": {"mean": -0.165, "standard_error": 0.078, "cells": 126, "mean_from_the_stack_with_no_layer": 0.047}, "r2SCAN": {"vacuum_step_hafnia_less_silica_eV": -1.648, "slab_gap_eV": 3.626, "highest_filled_state_shares": {"O": 0.95, "Si": 0.01, "Hf": 0.04, "W": 0.0, "Ta": 0.0}, "lowest_empty_state_shares": {"O": 0.38, "Si": 0.02, "Hf": 0.01, "W": 0.53, "Ta": 0.06}, "threshold_shift_V": -0.237, "largest_force_left_eV_per_angstrom": 0.073, "dopants": {"Ta": {"effective_coordination_number": 4.6, "oxygen_bond_angstrom": 1.912, "share_of_its_oxygens_on_Si": 0.3, "share_of_its_oxygens_on_Hf": 0.5}, "W": {"effective_coordination_number": 4.38, "oxygen_bond_angstrom": 1.827, "share_of_its_oxygens_on_Si": 0.4, "share_of_its_oxygens_on_Hf": 0.3}}, "Si_O_Si_bridges": 41, "oxygens_on_one_Si": 14, "O_O_bonds": 0}, "structure_from_the_learned_potentials": {"cell_angstrom": [10.5, 10.5, 29.0], "elements": "O O Si O Si Si Si O O O O Si O O O O O O O Si O Si O Si O Si Si O O Si O Si O O O O O Si O O Si O Si Si O O Si O O O O Si Si O O O Si O Si O O O O O O O O Si O Si Si O Hf O O Hf O Hf O O Hf O Hf O O O O O Hf Hf O O Hf O O O O Hf O O Hf O O O O O O O Hf Hf O O O O Hf O Hf O Hf Hf O O Hf Hf Hf O O Hf O O Hf O Hf O O O O Hf O Hf O O O O O O O W O O O Ta O Ta O O O O W", "tags": "011100011011011010010101011011011011110001000101111110110001100010011101221111111222212112211211212112111122122121222221122211212222211122112121111111111111111", "positions_angstrom": [[1.367, 3.552, 9.199], [1.516, 5.457, 11.028], [6.858, 4.924, 9.711], [3.698, 4.838, 13.129], [2.68, 0.043, 7.404], [1.785, 3.06, 7.703], [7.221, 2.867, 6.088], [0.592, 10.27, 12.071], [8.865, 9.47, 11.103], [1.906, 1.447, 7.636], [6.512, 8.583, 11.373], [5.464, 7.362, 11.378], [5.672, 4.278, 8.791], [10.252, 9.066, 18.132], [5.111, 6.967, 12.91], [3.459, 10.0, 8.75], [3.514, 2.631, 14.433], [0.466, 3.497, 6.778], [2.461, 7.602, 8.73], [10.001, 0.735, 12.818], [6.526, 1.433, 5.687], [1.099, 6.549, 12.143], [8.234, 2.994, 7.44], [7.337, 9.834, 10.762], [9.153, 5.465, 6.71], [3.701, 6.414, 13.474], [4.765, 2.561, 15.536], [6.089, 9.77, 6.921], [6.724, 0.751, 11.292], [6.364, 1.847, 12.484], [8.081, 5.749, 9.028], [10.444, 9.197, 11.011], [7.626, 2.888, 12.665], [5.876, 3.805, 6.301], [8.718, 2.699, 15.966], [0.207, 7.692, 11.484], [6.087, 6.001, 10.69], [1.226, 3.881, 10.82], [10.291, 7.312, 8.023], [7.688, 7.738, 7.498], [4.943, 3.433, 7.611], [4.314, 9.593, 13.552], [8.811, 6.591, 7.831], [9.366, 3.856, 6.558], [3.839, 0.305, 6.256], [4.046, 7.993, 10.797], [5.399, 0.698, 6.653], [2.291, 3.072, 11.833], [7.527, 4.066, 18.121], [3.456, 6.77, 15.031], [0.205, 5.982, 13.384], [8.376, 5.191, 19.017], [8.717, 3.014, 11.43], [5.242, 8.067, 8.711], [4.919, 2.569, 12.19], [7.685, 3.666, 10.351], [3.756, 8.474, 9.282], [8.5, 3.417, 5.168], [6.584, 8.789, 8.088], [0.036, 1.872, 13.884], [10.146, 3.798, 11.295], [1.533, 9.385, 7.107], [3.312, 3.668, 7.401], [7.314, 9.8, 9.137], [6.279, 0.88, 13.787], [0.505, 9.265, 9.5], [5.182, 1.82, 7.843], [8.569, 9.386, 14.981], [9.332, 1.5, 11.539], [3.586, 3.249, 12.885], [1.046, 8.33, 8.286], [9.044, 10.311, 13.736], [8.431, 9.591, 22.297], [4.933, 0.527, 23.825], [10.072, 1.017, 18.289], [1.352, 0.063, 18.002], [1.418, 9.252, 20.132], [6.475, 8.054, 19.741], [8.424, 9.091, 20.071], [4.849, 9.381, 20.169], [10.244, 2.528, 19.668], [10.179, 5.459, 22.016], [1.427, 4.34, 22.301], [3.181, 0.203, 22.013], [3.18, 5.451, 22.007], [3.25, 9.145, 18.185], [10.181, 0.208, 22.005], [3.179, 1.17, 18.11], [1.233, 5.201, 18.331], [6.681, 6.927, 23.398], [1.429, 0.525, 23.826], [2.447, 7.143, 12.764], [4.931, 0.165, 18.39], [1.426, 2.967, 23.776], [2.948, 4.096, 18.244], [0.038, 3.606, 17.925], [4.926, 2.969, 23.779], [4.692, 5.2, 18.216], [3.179, 2.925, 21.819], [4.836, 6.8, 19.626], [6.711, 2.614, 19.646], [8.428, 5.779, 23.832], [1.732, 9.234, 16.223], [8.38, 1.526, 19.973], [1.335, 4.027, 20.178], [8.516, 10.207, 16.339], [10.18, 8.182, 21.819], [6.68, 8.18, 21.815], [8.366, 10.453, 18.342], [10.181, 6.929, 23.404], [4.93, 5.778, 23.821], [3.123, 6.603, 17.827], [10.181, 2.932, 21.818], [7.388, 6.383, 19.337], [3.181, 6.924, 23.394], [3.18, 8.177, 21.81], [10.182, 1.675, 23.399], [6.682, 0.208, 22.008], [6.681, 1.673, 23.403], [3.097, 2.599, 19.639], [8.571, 4.119, 20.229], [8.432, 0.526, 23.825], [1.43, 9.59, 22.297], [3.181, 1.674, 23.404], [10.29, 7.965, 19.701], [1.454, 6.722, 19.744], [8.43, 8.221, 23.771], [3.121, 7.901, 19.739], [4.93, 8.219, 23.769], [8.432, 2.967, 23.773], [4.93, 4.336, 22.3], [6.681, 5.455, 22.009], [8.431, 4.342, 22.303], [5.014, 3.352, 16.956], [5.097, 4.094, 19.939], [6.696, 1.244, 18.12], [1.432, 8.219, 23.77], [4.932, 9.59, 22.297], [0.882, 6.435, 16.575], [7.011, 4.278, 16.118], [1.432, 5.778, 23.827], [6.546, 9.239, 18.182], [6.675, 2.929, 21.822], [9.749, 6.026, 18.762], [1.448, 1.451, 19.827], [0.552, 4.218, 15.286], [4.691, 8.928, 16.12], [10.449, 2.595, 15.617], [1.087, 1.452, 16.397], [4.935, 1.554, 19.895], [7.0, 8.954, 14.615], [3.047, 8.002, 16.44], [4.903, 0.943, 15.944], [10.162, 6.259, 15.172], [5.911, 5.774, 16.772], [8.561, 5.437, 15.54], [9.472, 8.019, 15.016], [6.012, 3.256, 14.742], [5.459, 9.99, 14.733]]}, "structure_after_r2SCAN": {"cell_angstrom": [10.5, 10.5, 29.0], "elements": "O O Si O Si Si Si O O O O Si O O O O O O O Si O Si O Si O Si Si O O Si O Si O O O O O Si O O Si O Si Si O O Si O O O O Si Si O O O Si O Si O O O O O O O O Si O Si Si O Hf O O Hf O Hf O O Hf O Hf O O O O O Hf Hf O O Hf O O O O Hf O O Hf O O O O O O O Hf Hf O O O O Hf O Hf O Hf Hf O O Hf Hf Hf O O Hf O O Hf O Hf O O O O Hf O Hf O O O O O O O W O O O Ta O Ta O O O O W", "tags": "011100011011011010010101011011011011110001000101111110110001100010011101221111111222212112211211212112111122122121222221122211212222211122112121111111111111111", "positions_angstrom": [[1.367, 3.552, 9.199], [1.477, 5.388, 11.008], [6.858, 4.919, 9.711], [3.673, 4.726, 12.969], [2.68, 0.043, 7.404], [1.785, 3.06, 7.703], [7.221, 2.867, 6.088], [0.536, 10.204, 12.094], [8.843, 9.387, 11.066], [1.906, 1.447, 7.636], [6.488, 8.548, 11.373], [5.437, 7.332, 11.37], [5.672, 4.278, 8.791], [10.062, 8.808, 17.985], [5.056, 6.896, 12.888], [3.459, 10.0, 8.75], [3.379, 2.52, 14.315], [0.466, 3.497, 6.778], [2.461, 7.602, 8.73], [9.915, 0.665, 12.805], [6.526, 1.433, 5.687], [1.055, 6.488, 12.097], [8.234, 2.994, 7.44], [7.322, 9.79, 10.755], [9.153, 5.465, 6.71], [3.651, 6.276, 13.387], [4.625, 2.374, 15.399], [6.089, 9.77, 6.921], [6.705, 0.706, 11.253], [6.299, 1.757, 12.462], [8.081, 5.749, 9.028], [10.423, 9.152, 11.0], [7.567, 2.798, 12.648], [5.876, 3.805, 6.301], [8.542, 2.552, 15.814], [0.179, 7.632, 11.433], [6.08, 5.988, 10.683], [1.17, 3.819, 10.806], [10.291, 7.312, 8.023], [7.688, 7.738, 7.498], [4.943, 3.433, 7.611], [4.136, 9.533, 13.339], [8.811, 6.591, 7.831], [9.366, 3.856, 6.558], [3.839, 0.305, 6.256], [4.028, 7.977, 10.791], [5.399, 0.698, 6.653], [2.216, 2.962, 11.767], [7.356, 3.76, 17.954], [3.375, 6.488, 14.96], [0.149, 5.88, 13.312], [8.215, 4.858, 18.856], [8.667, 2.944, 11.417], [5.242, 8.067, 8.711], [4.855, 2.454, 12.107], [7.657, 3.654, 10.358], [3.756, 8.474, 9.282], [8.5, 3.417, 5.168], [6.584, 8.789, 8.088], [-0.096, 1.778, 13.896], [10.097, 3.73, 11.282], [1.533, 9.385, 7.107], [3.312, 3.668, 7.401], [7.314, 9.8, 9.137], [6.164, 0.734, 13.716], [0.505, 9.265, 9.5], [5.182, 1.82, 7.843], [8.361, 9.227, 14.794], [9.287, 1.432, 11.499], [3.518, 3.134, 12.78], [1.046, 8.33, 8.286], [8.891, 10.216, 13.631], [8.229, 9.187, 22.116], [4.731, 0.123, 23.643], [9.844, 0.78, 18.004], [1.144, -0.174, 17.712], [1.223, 8.854, 20.002], [6.291, 7.697, 19.562], [8.232, 8.739, 19.899], [4.643, 9.013, 19.974], [10.047, 2.191, 19.474], [9.976, 5.055, 21.834], [1.225, 3.936, 22.12], [2.979, -0.201, 21.831], [2.977, 5.046, 21.825], [2.991, 8.815, 18.014], [9.979, -0.196, 21.823], [3.021, 0.842, 17.927], [1.089, 4.916, 18.127], [6.479, 6.522, 23.216], [1.227, 0.121, 23.644], [2.405, 7.069, 12.726], [4.748, -0.19, 18.208], [1.224, 2.563, 23.594], [2.758, 3.77, 18.07], [-0.121, 3.284, 17.686], [4.724, 2.565, 23.598], [4.515, 4.894, 18.054], [2.977, 2.521, 21.638], [4.658, 6.45, 19.488], [6.505, 2.26, 19.457], [8.226, 5.375, 23.65], [1.539, 9.032, 15.984], [8.191, 1.172, 19.784], [1.113, 3.678, 19.965], [8.282, 9.966, 16.192], [9.978, 7.778, 21.637], [6.478, 7.776, 21.633], [8.182, 10.13, 18.183], [9.979, 6.525, 23.222], [4.728, 5.373, 23.639], [2.958, 6.285, 17.674], [9.979, 2.528, 21.636], [7.257, 6.033, 19.286], [2.979, 6.52, 23.213], [2.978, 7.772, 21.629], [9.98, 1.271, 23.218], [6.48, -0.196, 21.826], [6.479, 1.269, 23.221], [2.919, 2.249, 19.443], [8.433, 3.762, 20.04], [8.229, 0.121, 23.644], [1.228, 9.186, 22.115], [2.978, 1.27, 23.222], [10.102, 7.647, 19.522], [1.256, 6.368, 19.555], [8.228, 7.817, 23.589], [2.927, 7.549, 19.565], [4.727, 7.814, 23.587], [8.23, 2.563, 23.591], [4.728, 3.932, 22.119], [6.479, 5.051, 21.828], [8.228, 3.938, 22.121], [4.869, 3.115, 16.836], [4.882, 3.723, 19.769], [6.489, 0.911, 17.944], [1.23, 7.815, 23.588], [4.73, 9.186, 22.115], [0.788, 6.387, 16.437], [6.899, 4.099, 15.964], [1.23, 5.374, 23.645], [6.364, 8.892, 18.008], [6.473, 2.524, 21.64], [9.574, 5.687, 18.521], [1.24, 1.103, 19.583], [0.421, 4.111, 15.268], [4.428, 8.754, 15.924], [10.309, 2.497, 15.664], [1.019, 1.27, 16.242], [4.747, 1.188, 19.724], [6.809, 8.783, 14.401], [2.79, 7.742, 16.289], [4.725, 0.76, 15.778], [10.019, 6.153, 15.058], [5.785, 5.552, 16.697], [8.427, 5.298, 15.419], [9.293, 7.879, 14.837], [5.858, 3.101, 14.609], [5.258, 9.82, 14.567]]}, "run_times": ["melt and quench of 2 cells with the learned potential PET-MAD, 64 runs (159 atoms): 2,509 to 5,052 s each on 4 vCPUs (AMD EPYC, Intel Xeon).", "r²SCAN relaxation, 128 runs (159 atoms): 104 to 680 s each on 16 vCPUs (AMD EPYC, Intel Xeon).", "HSE06 single point, 4 runs (159 atoms): 399 to 726 s each on 16 vCPUs (AMD EPYC)."]}